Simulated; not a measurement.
{"formula": "RhPtAuIn", "space_group": "Pmmm", "property": "plasma frequency and Fermi velocity", "method": {"name": "r²SCAN", "program": "The DFT code and BoltzTraP2 26.3.1", "known_error": "In our tests on 28 metals, its plasma frequencies missed the measured ones by 13% in the median and were mostly too high, most of all in the magnets Fe and FeSn, at 1.7 and 2.6 times the measured."}, "notes": ["BoltzTraP2 interpolated the bands from 3324 irreducible k-points. The sums over the Fermi surface are at 300 K, without spin–orbit coupling. The plasma frequency is Drude's, unscreened. All electrons are taken to have one mean free path λ, which isn't calculated. Correlations that make electrons heavier are left out."], "values": {"plasma_frequency_eV": 5.04, "rms_fermi_velocity_1e5_m_per_s": 4.41, "resistivity_times_mean_free_path_1e-16_ohm_m2": 10.0, "lowest_plasma_frequency_eV": 4.51, "highest_plasma_frequency_eV": 5.42, "resistivity_times_mean_free_path_along_best_axis_1e-16_ohm_m2": 9.12, "resistivity_times_mean_free_path_along_worst_axis_1e-16_ohm_m2": 11.0}, "structure": {"cell": {"a": 3.835, "b": 4.087, "c": 4.184}, "sites": [["Rh", "1a", 0, 0, 0], ["Pt", "1g", 0, 0.5, 0.5], ["Au", "1d", 0.5, 0, 0.5], ["In", "1f", 0.5, 0.5, 0]], "relaxed_in": "r²SCAN", "starting_structure": "a calculated one from the Alexandria database"}, "ground_state": {"method": "r²SCAN", "program": "dft", "energy_above_hull_meV_per_atom": 54, "magnetic_order": "none"}, "notes_on_the_results": {"notes": ["The plasma frequency is 5.42 eV along a, 5.13 along b and 4.51 along c, with a root mean square of 5.04. On their own k-mesh, these sums have 0.82 states per eV and atom at the Fermi level.", "The resistivity times λ is 9.12 × 10⁻¹⁶ Ω m² along a, 10.0 along b and 11.0 along c, with a harmonic mean of 10.0."]}, "run_times": {"this_property": ["r²SCAN single point with band energies, 5 runs (4 atoms, 672 k-points): from 11 s (bands at 320 k-points) to 13 s (bands at 468 k-points) on 4 vCPUs (AMD EPYC), summing to 60 s.", "r²SCAN single point with band energies, 3 runs (4 atoms, 672 k-points): from 8 s (bands at 1,224 k-points) to 9 s (bands at 1,662 k-points) on 16 vCPUs (AMD EPYC), summing to 25 s.", "BoltzTraP2, band interpolation and Boltzmann transport, 3 runs (4 atoms, 7 bands): from 14 s (200 irreducible k-points) to 23 s (1,224 irreducible k-points) on 4 vCPUs (Intel Xeon), summing to 51 s.", "BoltzTraP2, band interpolation and Boltzmann transport (4 atoms, 7 bands, 3,324 irreducible k-points): 43 s on 32 vCPUs (AMD EPYC).", "Together these used 37 vCPU-minutes."]}}